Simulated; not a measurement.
{"formula": "Rb2K3IO6", "space_group": "C2/m", "property": "relaxed structure and formation energy", "method": {"name": "r²SCAN", "program": "dft", "known_error": "On oxides and halides in our tests, it missed measured formation enthalpies by 0.07 eV per atom and volumes by 1% on average. Its competing phases and elements may have used any of our builds. Put on one zero, their energies agreed within 0.13 meV per atom in nine of ten, but about one magnetic run in fifty ended in another state."}, "notes": ["A learned potential took the relaxation's first steps, and DFT finished it. No distortion of lower symmetry was looked for, except any that an order of spins or orbitals brings, so the crystal may be unstable against one.", "The values with spin–orbit coupling rest on a further run, with no atom moved. All the others leave it out.", "The hull is built from a list of measured and predicted phases of these elements, in the same method. Most of those were relaxed by a learned potential and then loosely by DFT, which in a few left the potential's cell as it was.", "A label such as K1 counts that element's sites, in the structure's order.", "The formation energy is relative to bcc Rb, bcc K, solid I₂ and O₂ molecules.", "Our list of phases has no other structure of this formula, so none was compared.", "The gap in r²SCAN is typically 20 to 30% too narrow, by our tests."], "values": {"formation_energy_eV_per_atom": -1.347, "energy_above_hull_meV_per_atom": 0, "cohesive_energy_eV_per_atom": 3.21, "band_gap_eV": 2.48, "gap_is_direct": false, "least_direct_gap_eV": 2.52, "density_g_per_cm3": 3.95, "volume_Å3_per_atom": 17.92, "magnetic_order": "none", "formation_energy_with_spin_orbit_eV_per_atom": -1.339, "band_gap_with_spin_orbit_eV": 2.48, "least_direct_gap_with_spin_orbit_eV": 2.52, "dimensions_of_bonding": 3, "is_polar": false, "nearest_neighbours_Å": {"I–O": 1.9, "K–O": 2.62, "Rb–O": 2.77}, "neighbours": {"Rb": "6 O (2 at 2.77, 2 at 2.81 and 2 at 3.15 Å)", "K1": "6 O (4 at 2.62 and 2 at 3.49 Å) [4 more O at 4.06 to 4.09 Å]", "K2": "6 O (2 at 2.70, 2 at 2.72 and 2 at 2.76 Å)", "I": "6 O (2 at 1.90 and 4 at 1.92 Å) [IO₆ octahedron]", "O1": "1 I at 1.90 Å, 3 K (2 at 2.70 and 1 at 3.49 Å) and 2 Rb at 2.77 Å", "O2": "1 I at 1.92 Å, 3 K (1 at 2.62, 1 at 2.72 and 1 at 2.76 Å) and 2 Rb at 2.81 and 3.15 Å"}, "shortest_distances_of_other_pairs_Å": {"Rb–K": 3.56, "K–I": 3.6, "Rb–Rb": 3.62, "K–K": 3.66}, "lowest_mixture_of_other_formulas": [{"formula": "Rb3K2IO6", "space_group": "C2/m", "share_of_atoms": 0.667, "formation_energy_eV_per_atom": -1.329, "structure_is_from": "Alexandria"}, {"formula": "K5IO6", "space_group": "C2/m", "share_of_atoms": 0.333, "formation_energy_eV_per_atom": -1.368, "structure_is_by_analogy": true}], "energy_above_that_mixture_meV_per_atom": -5}, "structure": {"cell": {"a": 6.498, "b": 11.068, "c": 6.478, "beta": 112.6}, "sites": [["Rb", "4g", 0, 0.3221, 0], ["K", "2a", 0, 0, 0], ["K", "4h", 0, 0.1651, 0.5], ["I", "2d", 0, 0.5, 0.5], ["O", "4i", 0.3272, 0, 0.6799], ["O", "8j", 0.1899, 0.3776, 0.6875]], "relaxed_in": "r²SCAN", "before_relaxation": {"source": "a calculated one from the Open Quantum Materials Database", "space_group": "C2/m", "cell": {"a": 6.412, "b": 11.041, "c": 6.405, "beta": 111.87}, "sites": [["Rb", "4g", 0, 0.3209, 0], ["K", "2a", 0, 0, 0], ["K", "4h", 0, 0.1658, 0.5], ["I", "2d", 0, 0.5, 0.5], ["O", "4i", 0.3221, 0, 0.6845], ["O", "8j", 0.1922, 0.3761, 0.6897]]}}, "notes_on_the_results": {"notes": ["The relaxed crystal is itself among the listed phases, one from OQMD.", "No moments survive from a start with parallel spins.", "The band gap is indirect, from the zone-boundary point k = (0.5, 0.5, −0.5) to Γ. The least direct gap lies at Γ. Here k is in the reciprocal axes of the conventional cell."]}, "run_times": {"relaxation_and_ground_state": ["The learned potential PET-MAD, first guess at the structure, which DFT may not use (12 atoms): 22 s on 4 vCPUs (AMD EPYC).", "r²SCAN single point, 3 runs (12 atoms): from 7 s (3×3×3 k-mesh) to 44 s (192 k-points) on 4 vCPUs, summing to 60 s.", "r²SCAN relaxation (12 atoms, 48 k-points, 5 steps): 9 s on 4 vCPUs (AMD EPYC).", "r²SCAN single point with band energies (12 atoms, 48 k-points, bands at 85 k-points): 11 s on 16 vCPUs (Intel Xeon).", "r²SCAN single point with band energies (12 atoms, 48 k-points, bands at 12 k-points): 15 s on 4 vCPUs (Intel Xeon).", "r²SCAN+SOC single point with band energies (12 atoms, 3×3×3 k-mesh, bands at 12 k-points): 8 s on 16 vCPUs (Intel Xeon).", "Together these used 12 vCPU-minutes."]}}